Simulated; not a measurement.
{"formula": "Li2PtP2", "space_group": "P4/mbm", "property": "orbital make-up of the electronic states", "method": {"name": "r²SCAN, with Löwdin's projections of the states", "program": "our DFT code", "known_error": "In our tests on 61 crystals, our DFT code and VASP agreed within 0.05 eV on a centre and 1 point on a share nine times in ten, but another choice of orbitals often changes a share by 10 to 60% of itself, and typically moves a centre by 0.1 eV, or by 0.3 for an early metal's d and 0.7 for a metal's p."}, "notes": ["Our DFT code projects the states on free atoms' orbitals, made orthogonal by Löwdin's method, and our own script averages over energy, so counts and shares are approximate.", "A shell's centre is the mean energy of the middle 80% of its filled states, over all its element's atoms, and its marks are the means around their 10% and 90% points. Its count includes its share of the bonds, so a formally empty shell has one too.", "Energies are from the Fermi level, and states are counted down to −12 eV, or −17 for P 3p. A shell may have gaps between its marks, so its centre is a mean and needn't be a level. Weight in a distant band can pull a mark far out, and the centre too.", "Densities of states are of both spins, and are converged to about 5%, except beside narrow peaks and in dips. Those at the Fermi level are averaged over about 0.1 eV, so beside a steep edge they take in its tail.", "The rest of the states lies in shells that aren't named, such as most elements' outer s, or in no orbital, as between the atoms. Most metals' empty p shells aren't projected on, so their neighbours' counts and shares take in part of that weight.", "These states are calculated without spin–orbit coupling, which would split Pt 5d."], "structure": {"cell": {"a": 5.974, "c": 4.186}, "sites": [["Li", "4g", 0.1771, 0.6771, 0], ["Pt", "2b", 0, 0, 0.5], ["P", "4h", 0.3696, 0.8696, 0.5]], "relaxed_in": "r²SCAN", "starting_structure": "a calculated one from the Alexandria database"}, "values": {"filled_shells": {"Pt 5d": {"electrons_per_atom": 8.9, "centre_eV": -4.95, "lower_mark_eV": -7.4, "upper_mark_eV": -2.9}, "P 3p": {"electrons_per_atom": 3.9, "centre_eV": -4.99, "lower_mark_eV": -8.8, "upper_mark_eV": -1.6}}, "states_at_the_fermi_level_per_eV_per_atom": 0.25, "mean_states_per_eV_per_atom_in_ranges_from_the_fermi_level": {"−1.5 to 0 eV": 0.17, "−0.3 to 0 eV": 0.2, "0 to 0.3 eV": 0.27, "0 to 1.5 eV": 0.23}, "shares_at_the_fermi_level_percent": {"P 3p": 44, "Pt 5d": 27, "the rest": 29}, "states_at_the_fermi_level_per_eV_per_atom_of_its_element": {"Pt 5d": 0.34, "P 3p": 0.27}}, "ground_state": {"method": "r²SCAN", "program": "our DFT code", "energy_above_hull_meV_per_atom": 58, "magnetic_order": "none"}, "notes_on_the_results": {"notes": ["Within 1.5 eV of the Fermi level the density of states, per eV and atom and averaged over about 0.1 eV, is highest (0.39) at +0.45 eV. It stays above half of that from −0.13 to +0.72 eV. Within 1.5 eV of the Fermi level it is lowest (0.14) at +1.05 eV.", "The remaining notes are on the crystal's structure and ground state.", "The crystal lies 58 meV per atom above another structure of this formula, one from our own calculations in space group P2_1/c."]}, "run_times": {"this_property": ["Our DFT code, r²SCAN single point with density of states (10 atoms, 324 k-points, 1,936-point k-mesh for the density of states): 15 s on 16 vCPUs (AMD EPYC)."]}}